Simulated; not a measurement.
{"formula": "CsNaSeO4", "space_group": "P6_3", "property": "Bader charges", "method": {"name": "r²SCAN, with Bader's analysis of the density", "program": "our DFT code", "known_error": "In our tests on over 100 crystals, our DFT code's and VASP's mean charges of an element differed by 0.01 e in the median, and by about 0.3 e at most, in perchlorates, where our DFT code's match a calculation with all the electrons."}, "notes": ["A Bader charge is not an oxidation state: in a salt it's usually smaller, and in an alloy it also counts how the atoms share the space.", "Our own script averages the atoms' charges, and gives any maximum of the density on a bond between two like atoms of a non-metal or metalloid to those atoms.", "The remaining notes are on the crystal's structure and ground state.", "The gap in r²SCAN is typically 20 to 30% too narrow, by our tests."], "values": {"mean_charges_e": {"Cs": 0.9, "Na": 0.9, "Se": 2.96, "O": -1.19}, "mean_basin_volumes_Å3": {"Cs": 37.0, "Na": 9.2, "Se": 8.6, "O": 19.6}}, "structure": {"cell": {"a": 5.803, "c": 9.806}, "sites": [["Cs", "2a", 0, 0, 0], ["Na", "2b", "1/3", "2/3", 0.1939], ["Se", "2b", "1/3", "2/3", 0.799], ["O", "2b", "1/3", "2/3", 0.9669], ["O", "6c", 0.0734, 0.3902, 0.7447]], "relaxed_in": "r²SCAN", "starting_structure": "a calculated one from the Open Quantum Materials Database"}, "ground_state": {"method": "r²SCAN", "program": "our DFT code", "energy_above_hull_meV_per_atom": 20, "magnetic_order": "none"}, "notes_on_the_results": {"notes": ["The basins leave out 7% of the cell, where the density is under 0.001 electrons per bohr³."]}, "run_times": {"this_property": ["Our DFT code, r²SCAN single point with Bader charges (14 atoms, 196 k-points): 23 s on 4 vCPUs (AMD EPYC)."]}}